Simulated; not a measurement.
{"formula": "YTiGe", "space_group": "P4/nmm", "property": "relaxed structure and formation energy", "method": {"name": "r²SCAN", "program": "dft", "known_error": "On alloys and other crystals with few anions or none in our tests, it missed measured formation enthalpies by 0.05 eV per atom and volumes by 1.5% on average. Its competing phases and elements may have used one too. Put on one zero, their energies agreed within 0.13 meV per atom in nine of ten, but about one magnetic run in fifty ended in another state."}, "notes": ["A learned potential took the relaxation's first steps, and DFT finished it. No distortion of lower symmetry was looked for, except any that an order of spins or orbitals brings, so the crystal may be unstable against one.", "The hull is built from a list of measured and predicted phases of these elements, in the same method. Most of those were relaxed by a learned potential and then loosely by DFT, which in a few left the potential's cell as it was.", "In our tests the cohesive energies of 22 transition metals missed by 0.4 eV per atom on average, and a compound carries its elements' errors in proportion.", "The states at the Fermi level are averaged over about 0.1 eV.", "r²SCAN can give a metal moments that are too large, or that the real one lacks, and can choose the wrong order."], "caution": "Some of these results are doubtful; see the notes after them.", "structure": {"origin_choice": 2, "cell": {"a": 4.044, "c": 7.738}, "sites": [["Y", "2c", 0.25, 0.25, 0.3481], ["Ti", "2a", 0.75, 0.25, 0], ["Ge", "2c", 0.25, 0.25, 0.7594]], "relaxed_in": "r²SCAN", "before_relaxation": {"source": "a measured one from the Crystallography Open Database", "space_group": "P4/nmm", "origin_choice": 2, "cell": {"a": 4.049, "c": 7.63}, "sites": [["Y", "2c", 0.25, 0.25, 0.342], ["Ti", "2a", 0.75, 0.25, 0], ["Ge", "2c", 0.25, 0.25, 0.743]]}}, "values": {"formation_energy_eV_per_atom": -0.813, "energy_above_hull_meV_per_atom": 0, "cohesive_energy_eV_per_atom": 5.04, "band_gap_eV": 0.0, "states_at_fermi_level_per_eV_per_atom": 0.37, "unenhanced_sommerfeld_coefficient_mJ_per_K2_per_mol_of_atoms": 0.86, "density_g_per_cm3": 5.5, "volume_Å3_per_atom": 21.09, "magnetic_order": "ferromagnetic", "kind_of_order_is_decided_in_this_method": false, "net_moment_μB_per_formula_unit": 0.47, "dimensions_of_bonding": 3, "is_polar": false, "nearest_neighbours_Å": {"Ti–Ge": 2.75, "Y–Ge": 2.98}, "neighbours": {"Y": "5 Ge (4 at 2.98 and 1 at 3.18 Å), 4 Ti at 3.37 Å and 4 Y at 3.70 Å", "Ti": "4 Ge at 2.75 Å, 4 Ti at 2.86 Å and 4 Y at 3.37 Å", "Ge": "4 Ti at 2.75 Å and 5 Y (4 at 2.98 and 1 at 3.18 Å)"}, "lowest_mixture_of_other_formulas": [{"formula": "Y5Ge3", "space_group": "P6_3/mcm", "share_of_atoms": 0.533, "formation_energy_eV_per_atom": -0.927, "structure_is_from": "the Materials Project"}, {"formula": "Ti2Ge", "space_group": "P-62m", "share_of_atoms": 0.4, "formation_energy_eV_per_atom": -0.67, "structure_is_from": "Alexandria"}, {"formula": "Ti", "share_of_atoms": 0.067}], "energy_above_that_mixture_meV_per_atom": -51}, "measured": ["Measured at an unlisted temperature: a = 4.049 Å and c = 7.630 Å (Morozkin et al., Journal of Alloys and Compounds 297, 168, 2000; COD 1521601). The relaxed volume is 1.2% larger. In the measured cell, the relaxed fractional coordinates put every atom within 0.13 Å of its measured place.", "Measured: volume 20.85 Å³/atom (diffraction)."], "notes_on_the_results": {"notes": ["The formation energy is relative to hcp Y (ferromagnetic in r²SCAN, unlike the real metal; the moments lower it by about 40 meV per atom), ω-Ti (lower in r²SCAN than its usual form) and diamond Ge.", "Another structure of this formula, a measured one (COD 1521602) in space group I4/mmm, is level with the crystal, and has nearly the same volume.", "The relaxed crystal is itself among the listed phases, one from the Materials Project, and the Materials Project or the COD lists a sample in its space group.", "The magnetic order is undecided, since the lowest states are too close to rank with confidence."]}, "run_times": {"relaxation_and_ground_state": ["r²SCAN single point, 9 runs: from 7 s (6 atoms, 384 k-points, light settings) to 23 s (6 atoms, 720 k-points, spin-polarised) on 4 vCPUs (AMD EPYC), summing to 2.3 min.", "r²SCAN single point, 5 runs (spin-polarised): from 11 s (12 atoms, 250 k-points, light settings) to 22 s (24 atoms, 196 k-points) on 16 vCPUs (AMD EPYC), summing to 74 s.", "r²SCAN relaxation, 3 runs (spin-polarised): from 11 s (6 atoms, 294 k-points, 6 steps) to 22 s (24 atoms, 98 k-points, 5 steps) on 16 vCPUs (AMD EPYC), summing to 51 s.", "r²SCAN single point, 2 runs (spin-polarised, light settings): 42 s (6 atoms, 384 k-points) and 44 s (12 atoms, 196 k-points) on 4 vCPUs (AMD EPYC).", "r²SCAN single point, 3 runs (spin-polarised, light settings): from 12 s (12 atoms, 200 k-points) to 30 s (24 atoms, 96 k-points) on 16 vCPUs (AMD EPYC), summing to 56 s.", "r²SCAN single point with band energies (6 atoms, 784 k-points, bands at 160 k-points, spin-polarised): 13 s on 16 vCPUs (AMD EPYC).", "Together these used 67 vCPU-minutes."]}}